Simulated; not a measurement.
{"formula": "RhInGa", "space_group": "P-62m", "property": "optical response and colour of a metal", "method": {"name": "r²SCAN", "program": "dft", "known_error": "In our tests on 21 metals, its reflectance near 633 nm missed the measured one by 4 percentage points in the median, but by 19 to 28 in copper, TiN and AuAl₂, and in an earlier test by 38 in VN."}, "notes": ["The spectrum is that of independent particles, without local fields or spin–orbit coupling. The free electrons' damping isn't calculated, but taken as 0.1 eV. The transitions between bands are smeared by 0.1 eV, and their lifetimes, which would smooth peaks and dips, are left out.", "A reflectance is a flat surface's at normal incidence, and the colour is that of its mirror reflection in daylight. They and ε are means over polarisations. The film is free-standing and has that mean ε, and the sunlight is AM1.5G. The sphere is far smaller than the wavelength, and a value for a range is a mean over photon energy. The dip is the lowest clear local minimum from 390 to 750 nm, and its place is only rough.", "The lowest plasmon is taken as the first energy at which ε₁ rises through zero with an ε₂ under 2, or under 5 if that zero is sharp. The strongest peak of energy loss can lie far higher. Over 8 eV ε₁ often grazes zero, so the plasmon can be many eV wide, and another zero could have counted. Its energy hasn't been tested against measurement."], "values": {"unscreened_plasma_energy_of_free_electrons_eV": 4.42, "least_unscreened_plasma_energy_over_polarisations_eV": 3.91, "polarisation_of_plasmon_and_onset": "across c", "lowest_plasmon_eV": 14.66, "interband_onset_eV": null, "reflectance_percent": {"450 nm": 44, "550 nm": 55, "633 nm": 64, "650 nm": 65}, "permittivity_at_633_nm": {"ε1": -8.7, "ε2": 18}, "dip_in_reflectance": {"wavelength_nm": 410, "reflectance_percent": 42}, "interband_ε2": {"0.5 eV": 74, "0.75 eV": 48, "1 eV": 43, "1.25 eV": 36, "1.5 eV": 32, "2 eV": 17, "3 eV": 11, "5 eV": 9.3}, "plasmonic_quality_−ε1/ε2_at_633_nm": 0.47, "colour_CIELAB": {"L*": 80, "a*": 3, "b*": 11, "C*": 11}, "sunlight_absorbed_by_an_opaque_piece_percent": 37, "daylight_through_a_10_nm_film_percent": 28, "width_of_hyperbolic_range_eV": 0.0, "absorption_of_a_small_sphere_in_water_um2_per_um3": {"400 to 700 nm": 19, "700 to 1350 nm": 3.7}, "mean_interband_ε2_from_800_to_2500_nm": 44}, "structure": {"cell": {"a": 7.055, "c": 3.533}, "sites": [["Rh", "1a", 0, 0, 0], ["Rh", "2d", "1/3", "2/3", 0.5], ["In", "3f", 0.3925, 0, 0], ["Ga", "3g", 0.735, 0, 0.5]], "relaxed_in": "r²SCAN", "starting_structure": "a calculated one from the Alexandria database"}, "ground_state": {"method": "r²SCAN", "program": "dft", "energy_above_hull_meV_per_atom": 96, "magnetic_order": "none"}, "notes_on_the_results": {"notes": ["The free electrons' plasma energy is 4.42 eV (4.7 across c and 3.9 along c). The plasmon is given for light polarised across c, where the crystal conducts best. That polarisation's ε₁ first rises through zero at 2.71 eV, but with an ε₂ of 8.8 that is too damped to count as a plasmon. The lowest zero that is sharp, or has little loss, is the plasmon at 14.66 eV.", "Up to 8 eV, the mean ε₂ of the transitions between bands has a local peak of 15 at 4.2 eV. For light polarised across c, the ε₂ of the transitions between bands is already over 1 at 0.3 eV, the lowest energy that is looked at, so no onset is given. A clear window, in which it stays under 1 just above the plasmon, is looked for only where the plasmon lies under 5 eV.", "The absorption of a small sphere of it in water has no strong, clear peak between 0.5 and 5 eV, but rises to 56 μm² per μm³ by 5 eV. The sphere's plasmon needs ε₁ near −3.5 and a small ε₂.", "From 0.56 eV to 1.66 eV, ε₁ is negative for one polarisation and positive for another, and that is the widest of several such stretches. But to count as hyperbolic it has to be larger in size than ε₂ in both, and no such range is 0.05 eV wide. Within that stretch it comes nearest at 0.93 eV, where ε is −22 + 47i across c and 19 + 39i along c."]}, "run_times": {"this_property": ["r²SCAN single point with independent-particle optics (9 atoms, 432 k-points, 127 bands, k·p interpolation between the k-points): 2.2 min on 4 vCPUs (Intel Xeon)."]}}